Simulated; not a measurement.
{"formula": "TiSnCl6", "space_group": "C2/m", "property": "effective masses", "method": {"name": "r²SCAN+rVV10 without spin–orbit coupling or phonons, as the bare bands' conductivity masses, averaged over each edge's carriers at 300 K", "program": "The DFT code and BoltzTraP2 26.3.1", "known_error": "In our tests against HSE06 with spin–orbit coupling, r²SCAN's mean masses were 8% off for the electrons of 12 semiconductors and 13% off for the holes of nine, which were mostly too light."}, "notes": ["A carrier's mass is the harmonic mean over directions.", "The distance to the next band is the least at one k-point, among the states within 0.1 eV of the edge.", "Values are capped at 50 mₑ. A heavier mass is only rough, and the interpolation's noise can make it far too light.", "Coordinates of k are in the reciprocal axes of the conventional cell."], "caution": "The crystal's structure or ground state is in some doubt; see the notes after the results.", "structure": {"cell": {"a": 6.49, "b": 10.482, "c": 6.333, "beta": 105.82}, "sites": [["Ti", "2a", 0, 0, 0], ["Sn", "2d", 0, 0.5, 0.5], ["Cl", "4i", 0.2476, 0, 0.7911], ["Cl", "8j", 0.2009, 0.1591, 0.229]], "relaxed_in": "r²SCAN+rVV10", "starting_structure": "a calculated one from the Alexandria database"}, "values": {"electron_mass_mₑ": 1.3, "electron_masses_by_direction_mₑ": {"along [101]": 0.46, "at 3° from [10−1]": 13, "along b": 20}, "electron_mass_within_layers_mₑ": 0.88, "electron_density_of_states_mass_mₑ": 3.6, "effective_density_of_conduction_states_at_300_K_per_cm3": 1.7e+20, "conduction_bottom_at": "zone-boundary point k = (0, 1, 0.5)", "distance_to_the_next_conduction_band_eV": 0.13, "hole_mass_mₑ": 0.41, "hole_masses_by_direction_mₑ": {"at 3° from [101]": 0.21, "at 4° from [10−1]": 0.38, "along b": "over 50"}, "hole_mass_within_layers_mₑ": 0.27, "hole_density_of_states_mass_mₑ": 1.6, "effective_density_of_valence_states_at_300_K_per_cm3": 4.9e+19, "valence_top_at": "zone-boundary point k = (0.5, 0.5, 0)", "distance_to_the_next_valence_band_eV": 1.36}, "ground_state": {"method": "r²SCAN+rVV10", "program": "dft", "energy_above_hull_meV_per_atom": 45, "magnetic_order": "none"}, "notes_on_the_results": {"notes": ["Holes, whose edge lies at the zone-boundary point k = (0.5, 0.5, 0): 0.21 mₑ at 3° from [101], 0.38 at 4° from [10−1] and 110 along b, with a harmonic mean of 0.41. Within the layers the mass runs from 0.21 mₑ at 3° from [101] to 0.38 at 4° from [10−1], with a harmonic mean of 0.27. Their density-of-states mass, with all bands and valleys, is 1.57 mₑ. At the edge's own wavevector, the next band lies 1.47 eV lower. Among the states within 0.1 eV of the edge, that vertical distance falls to about 1.36 eV.", "The remaining notes are on the crystal's structure and ground state.", "At its size, the gap in r²SCAN+rVV10 is typically 20 to 40% too narrow, by our tests, and can be under half the real one."]}, "run_times": {"this_property": ["r²SCAN+rVV10 single point with band energies, 5 runs (8 atoms, 45 k-points): from 5 s to 21 s (both of those: bands at 320 k-points) on 16 vCPUs, summing to 62 s.", "BoltzTraP2, band interpolation and Boltzmann transport (8 atoms, 4 bands, 603 irreducible k-points): 8 s on 4 vCPUs (AMD EPYC).", "Together these used 17 vCPU-minutes."]}}